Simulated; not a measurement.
{"formula": "LaTiTaO6", "space_group": "Pna2_1", "property": "electronic permittivity and Born charges", "method": {"name": "HSE06 perturbation theory, with the ions held, on the structure from r²SCAN", "program": "dft", "known_error": "In our tests of HSE06 on 19 crystals without moments, the electronic permittivity was typically 2% from the measured one, and at worst 35% too low."}, "notes": ["The indices and the reflectance, at normal incidence, hold well below the gap and above the vibrations, and the polarisability is by Clausius and Mossotti's relation. A single permittivity is a mean over directions, and the single index and the reflectance follow from the mean electronic permittivity. The principal indices are listed lowest first, and the birefringence is their spread.", "Tensors have x along a and y in the plane of a and b, and a Born tensor is that of the atom at its site's listed position, with a row for each direction of the field. An element's sites are numbered in the structure's order.", "The structure's stability wasn't tested in HSE06.", "The values leave out spin–orbit coupling.", "The remaining notes are on the crystal's structure and ground state.", "In a wide-gap oxide of Ti, V, Nb, Ta, Mo or W, the gap in r²SCAN is typically 0 to 15% below the measured edge of absorption, by our tests."], "structure": {"cell": {"a": 10.974, "b": 5.46, "c": 7.556}, "sites": [["La", "4a", 0.0412, 0.0425, 0], ["Ti", "4a", 0.1424, 0.535, 0.256], ["Ta", "4a", 0.1456, 0.5374, 0.7448], ["O", "4a", 0.025, 0.2751, 0.2842], ["O", "4a", 0.0279, 0.2705, 0.7136], ["O", "4a", 0.1248, 0.6475, 0.4974], ["O", "4a", 0.1439, 0.4601, 0.0003], ["O", "4a", 0.2087, 0.8663, 0.1955], ["O", "4a", 0.2133, 0.8694, 0.8024]], "relaxed_in": "r²SCAN", "starting_structure": "a calculated one from the Materials Project"}, "values": {"electronic_permittivity": 4.77, "refractive_index": 2.18, "principal_refractive_indices": [2.14, 2.157, 2.255], "birefringence": 0.115, "reflectance_below_the_gap": 0.138, "electronic_polarisability_Å3_per_formula_unit": 15.1, "electronic_permittivity_tensor": [[4.65, 0, 0], [0, 4.58, 0], [0, 0, 5.09]], "born_charges_e": [{"site": "La", "mean": 4.34, "tensor": [[3.74, -0.35, 0.01], [-0.43, 5.08, -0.01], [-0.02, -0.06, 4.22]]}, {"site": "Ti", "mean": 5.87, "tensor": [[5.97, 0.62, -0.03], [-0.31, 4.99, -0.08], [-0.11, 1.05, 6.66]]}, {"site": "Ta", "mean": 6.95, "tensor": [[6.99, 0.79, 0.02], [-0.17, 6.05, 0.15], [0.07, -1.1, 7.8]]}, {"site": "O1", "mean": -2.77, "tensor": [[-3.29, -0.72, 0.23], [-0.31, -2.86, 0.25], [0.19, 0.12, -2.16]]}, {"site": "O2", "mean": -2.74, "tensor": [[-3.09, -0.85, -0.27], [-0.58, -2.94, -0.28], [-0.25, -0.17, -2.18]]}, {"site": "O3", "mean": -3.01, "tensor": [[-1.76, 0.46, -0.01], [0.54, -1.84, -0.06], [-0.09, 0.05, -5.42]]}, {"site": "O4", "mean": -2.97, "tensor": [[-1.37, -0.38, 0.02], [-0.19, -1.89, 0.12], [0.08, 0.13, -5.64]]}, {"site": "O5", "mean": -2.8, "tensor": [[-3.6, -1.62, -0.49], [-1.5, -3.15, 0.21], [-0.49, 0.25, -1.64]]}, {"site": "O6", "mean": -2.88, "tensor": [[-3.58, -1.8, 0.36], [-1.58, -3.43, -0.29], [0.38, -0.31, -1.63]]}]}, "ground_state": {"method": "r²SCAN", "program": "dft", "energy_above_hull_meV_per_atom": 0, "magnetic_order": "none"}, "run_times": {"this_property": ["HSE06 single point (36 atoms, 8 k-points): 46 s on 16 vCPUs (Intel Xeon).", "HSE06 DFPT permittivity and Born charges with their ground state (36 atoms, 8 k-points, further k-points of its own for the field's response): 3.3 min on 16 vCPUs (Intel Xeon).", "Together these used 66 vCPU-minutes."]}}